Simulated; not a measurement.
{"formula": "La4Pt3Ag", "space_group": "Pmm2", "property": "orbital make-up of the electronic states", "method": {"name": "r²SCAN, with Löwdin's projections of the states", "program": "our DFT code", "known_error": "In our tests on 61 crystals, our DFT code and VASP agreed within 0.05 eV on a centre and 1 point on a share nine times in ten, but another choice of orbitals often changes a share by 10 to 60% of itself, and typically moves a centre by 0.1 eV, or by 0.3 for an early metal's d and 0.7 for a metal's p."}, "notes": ["Our DFT code projects the states on free atoms' orbitals, made orthogonal by Löwdin's method, and our own script averages over energy, so counts and shares are approximate.", "A shell's centre is the mean energy of the middle 80% of its filled states, over all its element's atoms, and its marks are the means around their 10% and 90% points. Its count includes its share of the bonds, so a formally empty shell has one too.", "Energies are from the Fermi level, and states are counted down to −12 eV, or −17 for La 5d. A shell may have gaps between its marks, so its centre is a mean and needn't be a level. Weight in a distant band can pull a mark far out, and the centre too.", "Densities of states are of both spins, and are converged to about 5%, except beside narrow peaks and in dips. Those at the Fermi level are averaged over about 0.1 eV, so beside a steep edge they take in its tail.", "The rest of the states lies in shells that aren't named, such as most elements' outer s, or in no orbital, as between the atoms. Most metals' empty p shells aren't projected on, so their neighbours' counts and shares take in part of that weight.", "The d shell of La is wide enough to take in part of the neighbours' states, so its weight in the filled states and at the Fermi level can be too high.", "The f shell of La is empty in the free atom, so its count is mixed in from other states, and its weight in the filled states and at the Fermi level depends much on the projection.", "These states are calculated without spin–orbit coupling, which would split Pt 5d."], "values": {"filled_shells": {"La 5d": {"electrons_per_atom": 2.1, "centre_eV": -2.42, "lower_mark_eV": -4.8, "upper_mark_eV": -0.2}, "La 4f": {"electrons_per_atom": 0.2, "centre_eV": -2.34, "lower_mark_eV": -4.4, "upper_mark_eV": -0.2}, "Pt 5d": {"electrons_per_atom": 8.9, "centre_eV": -3.34, "lower_mark_eV": -4.3, "upper_mark_eV": -2.5}, "Ag 4d": {"electrons_per_atom": 9.7, "centre_eV": -5.57, "lower_mark_eV": -5.8, "upper_mark_eV": -4.9}}, "states_at_the_fermi_level_per_eV_per_atom": 0.79, "mean_states_per_eV_per_atom_in_ranges_from_the_fermi_level": {"−1.5 to 0 eV": 0.41, "−0.3 to 0 eV": 0.74, "0 to 0.3 eV": 0.87, "0 to 1.5 eV": 1.02}, "shares_at_the_fermi_level_percent": {"La 5d": 64, "La 4f": 6, "Pt 5d": 6, "Ag 4d": 1, "the rest": 23}, "states_at_the_fermi_level_per_eV_per_atom_of_its_element": {"La 5d": 1.02, "La 4f": 0.1, "Pt 5d": 0.12, "Ag 4d": 0.042}}, "structure": {"cell": {"a": 4.013, "b": 4.664, "c": 11.149}, "sites": [["La", "1a", 0, 0, 0], ["La", "1b", 0, 0.5, 0.2816], ["La", "1c", 0.5, 0, 0.5008], ["La", "1d", 0.5, 0.5, 0.7612], ["Pt", "1a", 0, 0, 0.7297], ["Pt", "1b", 0, 0.5, 0.5449], ["Pt", "1c", 0.5, 0, 0.2233], ["Ag", "1d", 0.5, 0.5, 0.0564]], "relaxed_in": "r²SCAN", "starting_structure": "a calculated one from the Alexandria database"}, "ground_state": {"method": "r²SCAN", "program": "our DFT code", "energy_above_hull_meV_per_atom": 16, "magnetic_order": "none"}, "notes_on_the_results": {"notes": ["Within 1.5 eV of the Fermi level the density of states, per eV and atom and averaged over about 0.1 eV, is highest (1.84) at the upper end of that range. Within 1.5 eV of the Fermi level it is lowest (0.051) at the lower end of that range."]}, "run_times": {"this_property": ["Our DFT code, r²SCAN single point with density of states (8 atoms, 288 k-points, 1,344-point k-mesh for the density of states): 54 s on 16 vCPUs (AMD EPYC)."]}}